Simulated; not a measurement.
{"formula": "LaCuOSe", "space_group": "P4/nmm", "property": "shifts of the vibrations at Γ with pressure", "method": {"name": "harmonic modes at Γ, from force constants by perturbation theory in r²SCAN, in cells with 2% less and more volume, with the shape and atoms relaxed", "program": "The DFT code, with our own scripts for the modes and their slopes", "known_error": "In our tests on 14 insulators without moments, half of 62 measured slopes, all under 10 cm⁻¹ per GPa, were met within 0.4, and nine in ten within 1.1."}, "notes": ["A Grüneisen parameter is −d ln ν/d ln V, and a slope is that times the frequency over the bulk modulus, both at zero pressure and 0 K.", "Under 50 cm⁻¹ neither a Grüneisen parameter nor a slope counts as a value, since a small error in the forces can change them much.", "In our tests, two codes' Grüneisen parameters differed by up to 0.15 for lines above 170 cm⁻¹, and mostly by up to 0.4 for those from 90 to 150, and none under 90 was compared. For a line near 90 cm⁻¹ that pressure softens fast, they were −5.9 and −4.4.", "Polar modes are taken at their transverse frequencies.", "The remaining notes are on the crystal's structure and ground state.", "r²SCAN puts Cu's and Ag's filled d levels too high, so such a compound's gap is typically 0.6 to 1.1 eV too narrow, and can close."], "values": {"highest_mode_slope_cm-1_per_GPa": 3.5, "highest_mode_gruneisen_parameter": 0.63, "least_gruneisen_parameter_of_modes_from_50_cm-1": 0.63, "modes": [{"frequency_cm-1": 42, "symmetry": "Eg", "allowed_in": "Raman", "gruneisen_parameter": null, "slope_cm-1_per_GPa": null, "kinetic_energy_and_motion": "Cu 69%, Se 30%"}, {"frequency_cm-1": 64, "symmetry": "Eu", "allowed_in": "infrared", "gruneisen_parameter": 4.2, "slope_cm-1_per_GPa": 3.3, "kinetic_energy_and_motion": "Cu 48%, La 40%"}, {"frequency_cm-1": 89, "symmetry": "A2u", "allowed_in": "infrared", "gruneisen_parameter": 2.6, "slope_cm-1_per_GPa": 2.9, "kinetic_energy_and_motion": "La 46%, Cu 31%, Se 21%"}, {"frequency_cm-1": 96, "symmetry": "B1g", "allowed_in": "Raman", "gruneisen_parameter": 3.4, "slope_cm-1_per_GPa": 4.0, "kinetic_energy_and_motion": "Cu 100%; stretches Cu–Se"}, {"frequency_cm-1": 118, "symmetry": "Eu", "allowed_in": "infrared", "gruneisen_parameter": 3.8, "slope_cm-1_per_GPa": 5.6, "kinetic_energy_and_motion": "Se 65%, Cu 30%; stretches Cu–Se"}, {"frequency_cm-1": 119, "symmetry": "Eg", "allowed_in": "Raman", "gruneisen_parameter": 1.3, "slope_cm-1_per_GPa": 1.9, "kinetic_energy_and_motion": "La 95%"}, {"frequency_cm-1": 140, "symmetry": "A2u", "allowed_in": "infrared", "gruneisen_parameter": 2.7, "slope_cm-1_per_GPa": 4.7, "kinetic_energy_and_motion": "Se 50%, Cu 48%; stretches Cu–Se"}, {"frequency_cm-1": 159, "symmetry": "Eg", "allowed_in": "Raman", "gruneisen_parameter": 2.7, "slope_cm-1_per_GPa": 5.4, "kinetic_energy_and_motion": "Se 69%, Cu 27%; stretches Cu–Se"}, {"frequency_cm-1": 169, "symmetry": "A1g", "allowed_in": "Raman", "gruneisen_parameter": 1.3, "slope_cm-1_per_GPa": 2.6, "kinetic_energy_and_motion": "Se 80%, La 20%"}, {"frequency_cm-1": 202, "symmetry": "A1g", "allowed_in": "Raman", "gruneisen_parameter": 0.83, "slope_cm-1_per_GPa": 2.1, "kinetic_energy_and_motion": "La 80%, Se 20%"}, {"frequency_cm-1": 301, "symmetry": "Eu", "allowed_in": "infrared", "gruneisen_parameter": 1.29, "slope_cm-1_per_GPa": 4.8, "kinetic_energy_and_motion": "O 91%; stretches La–O"}, {"frequency_cm-1": 301, "symmetry": "B1g", "allowed_in": "Raman", "gruneisen_parameter": 0.95, "slope_cm-1_per_GPa": 3.6, "kinetic_energy_and_motion": "O 100%; stretches La–O"}, {"frequency_cm-1": 436, "symmetry": "Eg", "allowed_in": "Raman", "gruneisen_parameter": 0.84, "slope_cm-1_per_GPa": 4.5, "kinetic_energy_and_motion": "O 100%; stretches La–O"}, {"frequency_cm-1": 442, "symmetry": "A2u", "allowed_in": "infrared", "gruneisen_parameter": 0.63, "slope_cm-1_per_GPa": 3.5, "kinetic_energy_and_motion": "O 92%; stretches La–O"}], "bulk_modulus_GPa": 81, "percent_change_of_axes_for_1_percent_of_volume": {"a": 0.23, "c": 0.53}}, "structure": {"origin_choice": 2, "cell": {"a": 4.057, "c": 8.815}, "sites": [["La", "2c", 0.25, 0.25, 0.3596], ["Cu", "2a", 0.75, 0.25, 0], ["O", "2b", 0.75, 0.25, 0.5], ["Se", "2c", 0.25, 0.25, 0.8331]], "relaxed_in": "r²SCAN", "starting_structure": "a measured one from the Crystallography Open Database"}, "ground_state": {"method": "r²SCAN", "program": "dft", "energy_above_hull_meV_per_atom": 0, "magnetic_order": "none"}, "notes_on_the_results": {"notes": ["A separate calculation of its harmonic spectrum, by frozen waves, found no imaginary mode at its own wavevectors."]}, "run_times": {"this_property": ["r²SCAN relaxation in a fixed cell, 5 runs (8 atoms, 294 k-points): from 16 s to 26 s (both of those: 3 steps) on 4 vCPUs (AMD EPYC), summing to 1.8 min.", "r²SCAN DFPT Γ-point phonons with their ground state, 3 runs (8 atoms, 100 k-points): 14 to 16 s each on 16 vCPUs (AMD EPYC), summing to 45 s.", "Together these used 19 vCPU-minutes."]}}